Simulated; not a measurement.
{"formula": "Rb3Ce2HoS6", "space_group": "C2/m", "property": "refractive index and optical absorption", "method": {"name": "r²SCAN+rVV10 by independent particles, moved to HSE06's gap, without excitons, local fields, phonons or spin–orbit coupling", "program": "our DFT code", "known_error": "We have no test on magnets or with 4f electrons held in the core, and in our tests on 54 other crystals with direct gaps over 1.2 eV, it missed the refractive index measured below the gap by 3% on average."}, "notes": ["Spin–orbit coupling, which is left out, splits a partly filled f shell, and may change the gap and this spectrum markedly.", "The onsets share the error of HSE06's gap. We have no test on such magnets, and in our tests on 44 magnetic insulators of 3d metals HSE06 missed the measured gap by 0.7 eV on average.", "Coordinates of k are in the reciprocal axes of the conventional cell.", "The remaining notes are on the crystal's structure and ground state.", "Ho is calculated as trivalent, with its 4f electrons held in the core, so their moment and levels are left out. Its PAW file is pslibrary's, regenerated with an added f projector that was set by agreement with VASP.", "r²SCAN leaves the 4f electron of trivalent Ce at the Fermi level, which can make an insulator a metal. A partly filled 4f shell has several states in r²SCAN, and a calculation can end in one that is up to 0.1 eV per atom above the lowest.", "Beside the open 4f shell of trivalent Ce, Eu or Yb, the gap in r²SCAN+rVV10 usually opens at the 4f levels, and was 4 to 8 times too narrow in our tests on five oxides.", "r²SCAN+rVV10 can choose the wrong magnetic order, or give one to a crystal that really has none."], "caution": "Some of these results are doubtful; see the notes after them.", "values": {"refractive_index_at_long_wavelengths": 2.0, "electronic_permittivity": 3.99, "refractive_index_at_589_nm": 2.05, "refractive_index_at_589_nm_by_polarisation": {"perpendicular to the ab plane": 1.99, "along b": 2.09, "along a": 2.09}, "birefringence_at_long_wavelengths": 0.085, "birefringence_at_589_nm": 0.101, "abbe_number": 23, "onset_of_direct_absorption_at_1_per_μm_eV": 3.02, "onset_above_band_gap_eV": 0.08, "onset_of_direct_absorption_at_10_per_μm_eV": 5.42, "direct_absorption_at_589_nm_per_μm": 0, "efficiency_of_an_ideal_solar_cell_0.5_μm_thick_by_direct_absorption_percent": 3.7}, "structure": {"cell": {"a": 7.218, "b": 12.501, "c": 7.976, "beta": 107.56}, "sites": [["Rb", "2a", 0, 0, 0], ["Rb", "4g", 0, 0.3318, 0], ["Ce", "4h", 0, 0.1665, 0.5], ["Ho", "2d", 0, 0.5, 0.5], ["S", "4i", 0.2439, 0, 0.6972], ["S", "8j", 0.2266, 0.339, 0.6966]], "relaxed_in": "r²SCAN+rVV10", "starting_structure": "a calculated one from the Alexandria database"}, "ground_state": {"method": "r²SCAN+rVV10", "program": "our DFT code", "energy_above_hull_meV_per_atom": 6, "magnetic_order_without_the_4f_moments_of_Ho": "ferromagnetic", "kind_of_order_is_decided_in_this_method": false}, "notes_on_the_results": {"notes": ["Every transition is moved up by 2.17 eV, which makes the least direct gap 2.97 eV, as in HSE06. The band gap in HSE06 is 2.94 eV, and without phonons nothing is absorbed between the two.", "The transition across r²SCAN+rVV10's least direct gap, at the zone-boundary point k = (0, 1, 0), is weak: its Kane energy 2|p|²/m is 0.03 eV, as a mean over polarisations. The first transition at that point whose mean Kane energy is 1 eV or more lies 2.37 eV higher.", "Some polarisation reaches 1 per μm at 3.00 eV, and at 3.09 eV all of them do, a spread of 0.08 eV. The first polarisation lies along a and the last perpendicular to the ab plane, 86° apart.", "Up to 10 eV, the mean ε₂, smoothed by 0.1 eV, has peaks of 0.31 at 3.2 eV, 5.4 at 6.3 eV and 6.8 at 8.8 eV.", "Sunlight (AM1.5G) offers 2.2 mA/cm² above the band gap of 2.94 eV, of which a film 500 nm thick on a mirror, with no reflection at its front, absorbs 1.5. With only the radiative loss of a perfect absorber with that gap, a film's efficiency would be 3.7%. That is as uncertain as the absorption near the edge.", "The shift exceeds the gap that it corrects, so the strength of the absorption near the edge is uncertain. Where that absorption is strong, the index is uncertain too, even at long wavelengths. In a magnet one shift for all transitions is crude, and those within an ion's own shell, which colour many such crystals, are missing. The 4f electrons of Ho are held in the core, so every transition from or to them is missing, and the real crystal can absorb light below these onsets. r²SCAN+rVV10 misplaces the f levels of Ce, so the transitions from or to them are unreliable.", "The remaining notes are on the crystal's structure and ground state.", "The magnetic order is undecided, since the lowest states are too close to rank with confidence.", "The gap depends on the order: in r²SCAN+rVV10 and on the same k-points, another state, with opposed spins and no net moment, has a gap that is 0.10 eV wider."]}, "run_times": {"this_property": ["Our DFT code, HSE06 single point with band energies (12 atoms, 3×3×3 k-mesh, bands at 5 k-points, spin-polarised): 3.5 min on 16 vCPUs (Intel Xeon).", "Our DFT code, r²SCAN+rVV10 single point with independent-particle optics, 2 runs (12 atoms, 120 k-points, spin-polarised): 3.8 min (1 k-point for the optics, 49 empty bands) and 5.2 min (90 empty bands, k·p interpolation between the k-points) on 16 vCPUs.", "Together these used 3.3 vCPU-hours."]}}